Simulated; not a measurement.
{"formula": "CoSbS", "space_group": "Pbca", "property": "self-trapping of a carrier as a small polaron", "of": {"carrier": "electron"}, "method": {"name": "r²SCAN supercell at one k-point, searched from several distortions in PBEsol, with the carrier's self-interaction avoided by taking its energy from an orbital of the distorted, neutral cell and its forces from a run with a twentieth of it", "program": "VASP 6.6.1, with our DFT code for the permittivities", "known_error": "In 34 cases in oxides and halides, of which only three were free holes, it agreed with measurement on whether a carrier traps itself."}, "notes": ["The values leave out spin–orbit coupling."], "caution": "The crystal's structure or ground state is in some doubt; see the notes after the results.", "structure": {"cell": {"a": 5.845, "b": 5.924, "c": 11.669}, "sites": [["Co", "8c", 0.0152, 0.1801, 0.1401], ["Sb", "8c", 0.1297, 0.1916, 0.9305], ["S", "8c", 0.1254, 0.5563, 0.1859]], "relaxed_in": "r²SCAN", "starting_structure": "a calculated one from the Materials Project"}, "values": {"trapping_energy_eV": 0.0}, "ground_state": {"method": "r²SCAN", "program": "our DFT code", "energy_above_hull_meV_per_atom": 50, "magnetic_order": "none"}, "notes_on_the_results": {"notes": ["The supercell has 96 atoms, and its images lie 11.8 Å apart. In that cell, at one mean-value k-point, away from Γ, VASP relaxed four starting distortions with PBEsol, in which none bound the electron, and then the likeliest of them with r²SCAN. In r²SCAN, at that k-point, the undistorted cell's lowest empty orbital is 84% on Co, 9% on S and 7% on Sb, counting only what lies within spheres about the atoms, which would miss much of it if it is s-like.", "No self-trapped electron was found. From the likeliest starting structure it spread too far to count as localised in both functionals, even when the forces that it exerts on the atoms were artificially increased. So the trapping energy is given as 0. A large polaron, wider than the cell, isn't ruled out.", "A starting distortion around a single atom was calculated for Co and Sb, and for no other element. Co is kept low-spin, though an electron may really make it high-spin.", "The remaining notes are on the crystal's structure and ground state.", "The crystal lies 50 meV per atom above another structure of this formula, a measured one (COD 9004094) in space group Pbca too but with its atoms arranged differently.", "In r²SCAN, a gap as narrow as this crystal's is often half the real one, or less."]}, "run_times": {"this_property": ["Our DFT code, r²SCAN single point (24 atoms, 24 k-points): 30 s on 4 vCPUs (Intel Xeon).", "Our DFT code, r²SCAN DFPT Γ-point phonons, permittivity and Born charges with their ground state (24 atoms, 100 k-points, further k-points of its own for the field's response): 8.1 min on 16 vCPUs (Intel Xeon)."]}}